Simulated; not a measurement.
{"property": "capture of carriers at a defect's level", "host": "wurtzite AlN", "formula": "AlN", "space_group": "P6_3mc", "defect": "Ca on a site of Al next to Ga on a site of Al", "symbol": "Ca_Al–Ga_Al", "level": "(+1/0)", "series": ["Capture at the levels of Ca_Al–Ga_Al in wurtzite AlN", "Capture at the (+1/0) level of Ca_Al in wurtzite AlN, alone and with a neighbouring defect", "Capture at the (+1/0) level of Ga_Al in wurtzite AlN, alone and with a neighbouring defect"], "method": "Every value is calculated by DFT, and not measured, in our plane-wave PAW DFT code. Each is under its method's name: the screened hybrid HSE06; DD-r²SCAN, which is r²SCAN with a share of 1/ε∞ = 0.236 of unscreened exact exchange; the middle-range hybrid HISS; or plain r²SCAN, whose gap is too narrow. The cell has 160 sites, on r²SCAN's lattice, with one mean-value k-point and smooth cutoffs centred on 480 eV (HSE06 and HISS) and 510 eV (DD-r²SCAN and r²SCAN). Each charge's start came from a search of many sites, shapes and spins in r²SCAN and HSE06, on an earlier build. HSE06 relaxed those starts. To find two states that a downhill path joins, one charge's structure is then given the other charge and relaxed. Each method relaxed both states at those spins, and followed each along the line through the minima, with closed shells kept unpolarised. Lower electronic states were searched for at both minima's structures, and not at the other points. The points take a looser SCF tolerance than the default, which moved a test's energy by under 0.2 meV. Where the carrier leaves its orbital on the defect, the difference of the two curves is extended as a straight line. Levels have Kumagai and Oba's correction (Phys. Rev. B 89, 195205), and count from that method's own band edges. The ions beyond the cell are added, as a second vibration that a point charge displaces, to the relaxation energies, Huang–Rhys factors, light, barriers and cross-sections. Cross-sections follow Alkauskas, Yan and Van de Walle (Phys. Rev. B 90, 075202), on each method's anharmonic curves. All take HSE06's electron–phonon coupling with the bands within 26 meV of the edge, uncorrected for the cell's charge, and a point charge's Sommerfeld factor at HSE06's harmonic mean mass. That analysis is by our own code. There is no spin–orbit coupling, dispersion term, vibrational entropy or narrowing of the gap by vibrations.", "lab_check": {"result": "This kind missed most of the marks that were set before it was compared with measurements. Only its levels passed. The figures are HSE06's, mostly for Si, Ge and GaN, and no gate oxide or silicon nitride was checked.", "levels": "Passed in HSE06 and DD-r²SCAN, and missed in the other two. 55 of 57 were found, and missed by 0.13 eV on average (10% of the gap), and by up to 0.67. DD-r²SCAN's missed by 0.13, HISS's by 0.18 and r²SCAN's by 0.28. Differences within a host missed by 0.14 eV, which is 90% of their mean size, though those over 0.2 eV had the right sign in 93% of pairs. The only three in oxides (Ga₂O₃ and ZnO) were all about 0.4 eV too shallow (34 to 71% of their depth). HSE06's gaps of GaN and AlN are 8% too narrow, and the other hybrids' 5 to 16% too wide. Oxides' gaps may be further off.", "relaxation_energies": "Missed. 20 were too large by 0.17 eV on average (53% of the measured mean), as an offset and not a factor, and the other hybrids' were larger still. In GaN about 0.07 eV of that comes from how the measured ones are defined. Changes within a host were good to 28%, and those over 0.1 eV had the right sign in 96% of pairs. Ten phonon energies were 37% too low, largely as they leave out the ions beyond the cell.", "light": "Missed. All 16 energies were too low, by 0.45 eV on average (17%; DD-r²SCAN's missed by 12% and HISS's by 11%) and by up to 1.3 in ZnO, though changes over 0.2 eV within a host all had the right sign. Ten widths in GaN were within 11% on average, but their order was unreliable.", "cross_sections": "Missed badly. 30 of 44 got a value. The 16 that release under three times their relaxation energy were off by a median factor of 10, and by up to 10⁵. The other 14 were off by a median factor of about 6,000, and by up to 10¹⁰ or more, nearly all too low, as were all 7 at attractive centres.", "barriers": "Missed. The cross-sections' own had a value for only 11, which missed by 0.02 eV on average, or as much as their size. Of the 16 classical barriers on the curves, 8 were under 0.1 eV, and the rest were 0.12 to 2.3 eV. So a high barrier or a small cross-section here doesn't show that the real capture is slow."}, "known_error": "A random sample, of 69 levels of 25 defects, was repeated in HSE06 in a cell about twice as large, at one k-point. In gaps over 2 eV the levels moved by 0.3% of the gap on average, the relaxation energies by 1.5% of their mean and the barriers by 5% of theirs. In narrower gaps those were 1.3%, 7% and 27%, the last mostly in a few cases. Cross-sections typically moved under twofold, but at worst by over 10⁵ (in Ge). By the later, fuller set of those repeats, about one in nine distances between the minima, and one in seven Huang–Rhys factors, moved by 10% or more. Searching 26 crossings in all coordinates changed their barriers by about 20% of their mean, and lowered 5 by over 0.1 eV. In a small cell, VASP's HSE06 repeated 172 sums of the two relaxation energies to 0.3% of their mean in the wider gaps, and to 0.5% in the narrower. In one more it ended in another electronic state, and was 55% higher. A barrier that rests on an extended curve is rough. Searching 61 defects again, with three times the random moves, found a lower state at 7 of their 183 stable charges (4%).", "definitions": "Q is the mass-weighted distance along the straight line from the higher charge's minimum (x = 0) to the lower's (x = 1). A charge's relaxation energy is its energy at the other's structure above its own minimum. Its phonon energy is from the cell's curvature along Q about that minimum, and its Huang–Rhys factor counts the phonons in its relaxation. A barrier on the curves is the least classical energy at which the two states meet, with the carrier at its band's edge. Tunnelling or a crossing off the line can make a real activation energy far lower, and a repulsive centre's field adds to it. Marcus's is (released − λ)²/4λ, for the mean relaxation energy λ, where the two are within twofold. A capture is inverted if it releases more than the final charge's relaxation energy. Light's energies are vertical ones, between the level and that band's edge. They're given where they lie in the gap and both charges keep the carrier on the defect, and don't show that it glows. A width is at half height, for a Gaussian. It takes one vibration along the line for all those in the cell, and so is narrower than they would give wherever soft and stiff ones both take part. A cross-section is for direct capture by many phonons alone, into one final structure, and is the coefficient over √(3kT/m), with the density-of-states mass. It leaves out capture through excited or hydrogen-like states, other vibrations, Auger capture and light, so a real one can be far larger. The carrier is taken to be in its band, though many oxides trap holes by themselves. A host's atom between the sites, with an empty site beside it, has sometimes just swung aside by about 1 Å, with its bonds whole. A small v is a vacancy.", "notes_with_values_in_HSE06_unless_they_name_another_method": ["Some of these results are doubtful; see the notes after them."], "band_gap_eV": {"HSE06": 5.59, "DD-r²SCAN": 6.65, "HISS": 6.62, "r²SCAN": 4.91}, "level_above_valence_band_eV": {"HSE06": 0.47, "DD-r²SCAN": 1.0, "HISS": 0.91, "r²SCAN": 0.04}, "distance_between_the_minima_u½Å": {"HSE06": 1.45, "DD-r²SCAN": 1.48, "HISS": 1.48, "r²SCAN": 1.22}, "longest_move_of_an_atom_Å": {"HSE06": 0.15, "DD-r²SCAN": 0.14, "HISS": 0.14, "r²SCAN": 0.12}, "part_of_each_relaxation_energy_from_ions_beyond_the_cell_eV": 0.2, "states": [{"charge": 1, "net_spin_μB": 2, "structure_in_HSE06": "One Ca lies on a 4-fold site of Al, with 5 N at 2.16 to 2.86 Å. One Ga lies on a 4-fold site of Al, with 4 N at 1.92 to 1.95 Å. Those two atoms are 3.21 Å apart.", "relaxation_is_a_rough_one_from_an_extended_curve_in": "r²SCAN", "relaxation_energy_eV": {"HSE06": 0.66, "DD-r²SCAN": 0.82, "HISS": 0.89, "r²SCAN": 0.38}, "phonon_energy_meV": {"HSE06": 46, "DD-r²SCAN": 49, "HISS": 51, "r²SCAN": 38}, "Huang_Rhys_factor": {"HSE06": 12.0, "DD-r²SCAN": 14.0, "HISS": 15.0, "r²SCAN": 6.5}}, {"charge": 0, "net_spin_μB": 1, "structure_in_HSE06": "One Ca lies on a 4-fold site of Al, with 5 N at 2.18 to 2.92 Å. One Ga lies on a 4-fold site of Al, with 4 N at 1.91 to 1.95 Å. Those two atoms are 3.14 Å apart.", "relaxation_energy_eV": {"HSE06": 0.72, "DD-r²SCAN": 0.87, "HISS": 0.93, "r²SCAN": 0.44}, "phonon_energy_meV": {"HSE06": 50, "DD-r²SCAN": 52, "HISS": 55, "r²SCAN": 44}, "Huang_Rhys_factor": {"HSE06": 12.0, "DD-r²SCAN": 15.0, "HISS": 15.0, "r²SCAN": 7.3}}], "electron_capture": {"reaction": "Ca_Al–Ga_Al(+1) + e⁻ → Ca_Al–Ga_Al(0)", "centre": "attractive", "energy_released_eV": {"HSE06": 5.13, "DD-r²SCAN": 5.65, "HISS": 5.71, "r²SCAN": 4.86}, "barrier_rests_on_an_extended_curve_in": "HSE06, DD-r²SCAN, HISS and r²SCAN", "barrier_on_the_curves_eV": {"HSE06": "over 2.5", "DD-r²SCAN": "over 2.5", "HISS": "over 2.5", "r²SCAN": "over 2.5"}, "Marcus's_barrier_eV": {"HSE06": "over 2.5", "DD-r²SCAN": "over 2.5", "HISS": "over 2.5", "r²SCAN": "over 2.5"}, "emitted_light_eV": {"HSE06": 4.41, "DD-r²SCAN": 4.78, "HISS": 4.78, "r²SCAN": 4.42}, "its_width_at_0_K_eV": {"DD-r²SCAN": 0.54, "HISS": 0.57, "r²SCAN": 0.4}, "absorbed_light_that_frees_the_carrier_eV": {"DD-r²SCAN": 6.46, "HISS": 6.6}, "doubts_on_the_cross_section": "In HSE06 the capture releases over three times its relaxation energy, where one vibration gives far too little, and other routes usually take over. The coupling was taken at a minimum beyond the stretch over which the curves follow one orbital, so it may be another orbital's. The coupling is that of one of several orbitals of nearly the same energy, so the carrier's own may differ. An attractive centre often captures much faster through its hydrogen-like states.", "direct_multiphonon_cross_section_at_300_K_cm²": {"HSE06": "under 1e-24", "DD-r²SCAN": "under 1e-24", "HISS": "under 1e-24", "r²SCAN": "under 1e-24"}, "in_HSE06": {"coupling_eV_per_u½Å": 0.017, "coupling_taken_at": "Ca_Al–Ga_Al(0)", "Sommerfeld_factor_at_300_K": 11.0}}, "hole_capture": {"reaction": "Ca_Al–Ga_Al(0) + h⁺ → Ca_Al–Ga_Al(+1)", "centre": "neutral", "energy_released_eV": {"HSE06": 0.47, "DD-r²SCAN": 1.0, "HISS": 0.91, "r²SCAN": 0.04}, "barrier_rests_on_an_extended_curve_in": "HSE06 and DD-r²SCAN", "barrier_on_the_curves_eV": {"HSE06": 0.02, "DD-r²SCAN": 0.01, "HISS": 0.0, "r²SCAN": 0.09}, "Marcus's_barrier_eV": {"HSE06": 0.02, "DD-r²SCAN": 0.01, "HISS": 0.0, "r²SCAN": 0.08}, "emitted_light_eV": {"DD-r²SCAN": 0.18}, "absorbed_light_that_frees_the_carrier_eV": {"HSE06": 1.19, "DD-r²SCAN": 1.87, "HISS": 1.84, "r²SCAN": 0.48}, "doubts_on_the_cross_section": "The coupling was taken at a minimum beyond the stretch over which the curves follow one orbital, so it may be another orbital's.", "direct_multiphonon_cross_section_at_300_K_cm²": {"HSE06": 3.1e-15, "DD-r²SCAN": 5e-15, "HISS": 5.7e-15, "r²SCAN": 2.6e-16}, "its_range_among_the_hybrids_in_decades": 0.3, "in_HSE06": {"coupling_eV_per_u½Å": 0.031, "coupling_taken_at": "Ca_Al–Ga_Al(+1)", "Sommerfeld_factor_at_300_K": 1.0, "coefficient_at_300_K_cm³_per_s": 2.9e-08, "cross_section_cm²": {"150 K": 4.6e-15, "450 K": 2.4e-15}, "its_activation_energy_near_300_K_eV": -0.02}}, "agreement_between_methods": {"the_level_lies": {"in the gap's lower half": "HSE06, DD-r²SCAN, HISS and r²SCAN"}, "the_lower_barrier_on_the_curves_is": {"the hole's": "HSE06, DD-r²SCAN, HISS and r²SCAN"}, "the_electron's_capture_is": {"inverted": "HSE06, DD-r²SCAN, HISS and r²SCAN"}, "the_hole's_capture_is": {"not inverted": "HSE06 and r²SCAN", "inverted": "DD-r²SCAN and HISS"}, "range_of_λ_among_the_hybrids_as_percent_of_its_mean": 28}, "atoms_in_HSE06": {"orbital_that_takes_the_carrier": "By Löwdin's projections at x = 0.5 and one k-point, which can make like atoms differ, it has 60% on N7 (mostly p), 5% on N9 (mostly p) and 5% on N10 (mostly p), and 4% on the half of the atoms that is furthest from the defect.", "bonds_and_near_distances_that_change_most_Å_from_+1_to_0": ["Al1–N7 1.939 → 1.842", "Al3–N7 1.905 → 1.827", "Al2–N7 1.906 → 1.829", "N8–Ca1 2.857 → 2.923", "N7–Ca1 2.231 → 2.180", "N8–Al1 1.891 → 1.930"], "columns": "atom | place at x = 0, in Å from the defect's middle | move to x = 1, in Å | moments at x = 0 and 1, in μB | Bader charges likewise", "nearest_atoms": ["Ca1 | -1.60 0.06 -0.09 | 0.08 -0.03 0.05 | 0.14 0.07 | 1.46 1.44", "Ga1 | 1.60 -0.06 0.09 | 0.01 0.00 0.00 | 0.02 0.02 | 1.67 1.66", "N1 | 3.12 0.91 -0.57 | 0.00 0.00 0.00 | 0.06 0.06 | -2.24 -2.24", "N2 | 1.50 -1.86 -0.56 | -0.01 0.00 0.00 | 0.00 0.00 | -2.26 -2.26", "N3 | 1.50 -0.01 2.01 | 0.00 0.00 0.00 | 0.00 0.00 | -2.27 -2.27", "N4 | 0.26 1.11 -0.70 | 0.03 0.01 -0.01 | 0.65 0.65 | -1.63 -1.63", "N5 | -1.60 -2.04 -0.62 | 0.00 -0.03 -0.01 | 0.02 0.01 | -2.37 -2.38", "N6 | -1.61 0.00 2.13 | 0.01 -0.01 0.06 | 0.01 0.00 | -2.39 -2.40", "N7 | -3.49 1.09 -0.68 | 0.12 -0.07 0.05 | 0.65 0.01 | -1.80 -2.38", "N8 | -1.61 -0.01 -2.95 | 0.01 0.00 -0.02 | 0.02 0.01 | -2.47 -2.47", "Al1 | -3.22 0.92 -2.59 | 0.00 0.00 0.13 | 0.02 0.00 | 2.48 2.48", "Al2 | -3.20 2.81 0.09 | -0.01 -0.09 -0.04 | 0.02 0.00 | 2.48 2.48", "Al3 | -4.82 -0.05 0.08 | 0.07 0.06 -0.04 | 0.02 0.00 | 2.48 2.48", "N9 | -6.29 0.89 -0.56 | -0.02 -0.01 0.01 | 0.06 0.01 | -2.44 -2.48", "N10 | -4.74 3.61 -0.55 | 0.00 0.02 0.01 | 0.05 0.00 | -2.45 -2.48"]}, "curves_in_HSE06": {"columns": "x | Q in u½Å | the cell's energy in eV above its own minimum, of Ca_Al–Ga_Al(+1) | of Ca_Al–Ga_Al(0). Brackets mark a point that the curve leaves out, as one charge's electrons are changing their state there or before it, and a dash one that wasn't obtained.", "points": ["-2.25 | -3.27 | 2.576 | –", "-1.63 | -2.36 | 1.388 | –", "-1.05 | -1.53 | 0.594 | –", "-0.51 | -0.74 | 0.142 | (0.813)", "0.00 | 0.00 | 0.000 | (0.519)", "0.25 | 0.36 | 0.034 | 0.325", "0.50 | 0.73 | 0.133 | 0.150", "0.75 | 1.09 | 0.287 | 0.039", "1.00 | 1.45 | (0.458) | 0.000", "1.48 | 2.15 | (0.647) | 0.148", "1.96 | 2.85 | – | 0.607", "2.45 | 3.56 | – | 1.405", "2.96 | 4.30 | – | 2.604"]}, "host_crystal": {"primitive_cell_Å": ["3.1071 0.0000 0.0000", "-1.5536 2.6908 0.0000", "0.0000 0.0000 4.9789"], "supercell_matrix": [[-4, 0, 0], [1, -2, 2], [2, 5, 0]], "nearest_image_Å": 12.4, "means_over_directions_in_r²SCAN": {"optical_permittivity": 4.24, "static_permittivity": 8.23, "mean_longitudinal_optical_phonon_meV": 113}, "masses_of_one_band_and_valley_in_HSE06": {"electron": {"density_of_states": 0.3, "harmonic_mean": 0.3}, "hole": {"density_of_states": 1.6, "harmonic_mean": 0.64}}}, "notes_on_the_results": {"notes_with_values_in_HSE06_unless_they_name_another_method": ["In HSE06 the carrier changes its orbital on the defect between the minima. The curves keep to one orbital, so barriers beyond that change are less sure."]}, "run_times": ["HSE06 relaxation and search for lower electronic states in our DFT code, 3 runs (160 atoms): 18 to 34 s each on one H100.", "HSE06 in our DFT code: both charges' relaxations, the points of both curves, and the searches for lower electronic states (160 atoms): 180 s on one H100.", "HSE06 relaxation of the perfect supercell, and band edges in the primitive cell, in our DFT code (160 atoms): 16 s on one H200.", "HSE06 electron–phonon couplings with the band edges in our DFT code (160 atoms): 108 s on one H100.", "DD-r²SCAN in our DFT code: both charges' relaxations, the points of both curves, and the searches for lower electronic states (160 atoms): 232 s on one H100.", "DD-r²SCAN relaxation of the perfect supercell, and band edges in the primitive cell, in our DFT code (160 atoms): 17 s on one H200.", "HISS in our DFT code: both charges' relaxations, the points of both curves, and the searches for lower electronic states (160 atoms): 199 s on one H100.", "HISS relaxation of the perfect supercell, and band edges in the primitive cell, in our DFT code (160 atoms): 34 s on one H200.", "r²SCAN in our DFT code: both charges' relaxations, the points of both curves, and the searches for lower electronic states (160 atoms): 758 s on 32 vCPUs (AMD EPYC 9755).", "r²SCAN relaxation of the perfect supercell, and band edges in the primitive cell, in our DFT code (160 atoms): 12 s on one H200."]}